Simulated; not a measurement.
{"formula": "Co2NiPt9", "space_group": "P4/mmm", "property": "plasma frequency and Fermi velocity", "method": {"name": "r²SCAN", "program": "The DFT code and BoltzTraP2 26.3.1", "known_error": "In our tests on 28 metals, its plasma frequencies missed the measured ones by 13% in the median and were mostly too high, most of all in the magnets Fe and FeSn, at 1.7 and 2.6 times the measured."}, "notes": ["BoltzTraP2 interpolated the bands from 13685 irreducible k-points. The sums over the Fermi surface are at 300 K, without spin–orbit coupling. The plasma frequency is Drude's, unscreened. All electrons are taken to have one mean free path λ, which isn't calculated. Correlations that make electrons heavier are left out.", "These are the figures of the magnetic order that is given, and can change much with that order.", "The remaining notes are on the crystal's structure and ground state.", "r²SCAN puts the magnetic metals Cr, Fe and Co too low in energy beside many of their compounds, so one that has been made can seem unstable, most of all where that element is among its competing phases.", "r²SCAN can give a metal moments that are too large, or that the real one lacks, and can choose the wrong order."], "values": {"plasma_frequency_eV": 5.67, "rms_fermi_velocity_1e5_m_per_s": 4.22, "resistivity_times_mean_free_path_1e-16_ohm_m2": 7.6, "lowest_plasma_frequency_eV": 5.4, "highest_plasma_frequency_eV": 5.79, "resistivity_times_mean_free_path_along_best_axis_1e-16_ohm_m2": 7.17, "resistivity_times_mean_free_path_along_worst_axis_1e-16_ohm_m2": 8.63, "spin_polarisation_of_current_percent": 22}, "structure": {"cell": {"a": 3.862, "c": 11.598}, "sites": [["Co", "2g", 0, 0, 0.3311], ["Ni", "1a", 0, 0, 0], ["Pt", "1c", 0.5, 0.5, 0], ["Pt", "2e", 0, 0.5, 0.5], ["Pt", "2h", 0.5, 0.5, 0.3333], ["Pt", "4i", 0, 0.5, 0.1665]], "relaxed_in": "r²SCAN", "starting_structure": "a calculated one from the Alexandria database"}, "ground_state": {"method": "r²SCAN", "program": "dft", "energy_above_hull_meV_per_atom": 3, "magnetic_order": "ferromagnetic"}, "notes_on_the_results": {"notes": ["The plasma frequency is 5.79 eV in the ab plane and 5.40 along c, with a root mean square of 5.67.", "The resistivity times λ is 7.17 × 10⁻¹⁶ Ω m² in the ab plane and 8.63 along c, with a harmonic mean of 7.60.", "The mean plasma frequency is 4.43 eV for the majority spin and 3.54 eV for the minority spin, which add in squares. In these sums the two spins have 0.38 and 0.62 states per eV and atom, with root-mean-square velocities of 5.34 and 3.35 × 10⁵ m/s. With one relaxation time, the current's spin polarisation is 22%, in favour of the majority spin."]}, "run_times": {"this_property": ["r²SCAN single point with band energies, 73 runs (12 atoms, 648 k-points, spin-polarised): from 15 s (bands at 126 k-points) to 74 s (bands at 342 k-points) on 16 vCPUs, summing to 45 min.", "BoltzTraP2, band interpolation and Boltzmann transport, 5 runs (12 atoms, 24 bands): from 11 s (56 irreducible k-points) to 64 s (1,836 irreducible k-points) on 4 vCPUs (Intel Xeon), summing to 2.3 min.", "BoltzTraP2, band interpolation and Boltzmann transport, 2 runs (12 atoms, 24 bands): 2.3 min (5,100 irreducible k-points) and 11 min (13,685 irreducible k-points) on 32 vCPUs (AMD EPYC).", "Together these used 19 vCPU-hours."]}}